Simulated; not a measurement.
{"formula": "C12H12N2O3S", "space_group": "P-1", "property": "band gap under pressure", "method": {"name": "r²SCAN+rVV10, from cells of slightly less and more volume with the shape and atoms relaxed, at 0 K", "program": "dft", "known_error": "In our tests of r²SCAN on nine mostly stiff crystals without moments, the gap's dE/d ln V was on average 1.0 eV from the measured one and its dE/dP 7 meV per GPa, though a soft crystal's error per GPa can be many times that."}, "notes": ["Its molecules, chains or layers are only weakly bound to one another, so the modulus, and any slope per GPa, is rough."], "caution": "The crystal's structure or ground state is in some doubt; see the notes after the results.", "structure": {"cell": {"a": 7.896, "b": 8.135, "c": 10.359, "alpha": 107.66, "beta": 97.01, "gamma": 111.16}, "sites": [["C", "2i", 0.0217, 0.25, 0.3525], ["C", "2i", 0.0632, 0.9199, 0.7803], ["C", "2i", 0.1105, 0.7962, 0.4448], ["C", "2i", 0.1183, 0.7439, 0.5611], ["C", "2i", 0.1537, 0.1853, 0.9488], ["C", "2i", 0.2433, 0.0889, 0.9917], ["C", "2i", 0.2444, 0.7992, 0.3694], ["C", "2i", 0.2664, 0.5397, 0.9419], ["C", "2i", 0.26, 0.6902, 0.5994], ["C", "2i", 0.3746, 0.1284, 0.1221], ["C", "2i", 0.3862, 0.7492, 0.4119], ["C", "2i", 0.395, 0.6929, 0.5256], ["H", "2i", -0.0018, 0.8328, 0.4106], ["H", "2i", 0.0704, 0.3773, 0.3266], ["H", "2i", 0.1426, 0.2447, 0.4113], ["H", "2i", 0.1748, 0.4716, 0.8357], ["H", "2i", 0.2363, 0.8376, 0.2784], ["H", "2i", 0.272, 0.681, 0.9909], ["H", "2i", 0.2641, 0.6454, 0.6877], ["H", "2i", 0.3076, 0.0367, 0.1763], ["H", "2i", 0.407, 0.5481, 0.9405], ["H", "2i", 0.4178, 0.276, 0.1908], ["H", "2i", 0.4994, 0.1073, 0.1029], ["H", "2i", 0.5057, 0.6523, 0.5548], ["O", "2i", 0.1849, 0.917, 0.8837], ["O", "2i", 0.364, 0.3174, 0.64], ["O", "2i", 0.4615, 0.167, 0.7499], ["N", "2i", 0.0388, 0.0746, 0.8131], ["N", "2i", 0.4702, 0.2447, 0.665], ["S", "2i", 0.1663, 0.4067, 0.0466]], "relaxed_in": "r²SCAN+rVV10", "starting_structure": "a measured one from the Crystallography Open Database"}, "values": {"gap_slope_with_pressure_meV_per_GPa": -98.1, "gap_slope_with_log_volume_eV": 1.32, "least_direct_gap_slope_with_log_volume_eV": 1.26, "hydrostatic_bulk_modulus_GPa": 13.4}, "ground_state": {"method": "r²SCAN+rVV10", "program": "dft", "energy_above_hull_meV_per_atom": 322, "band_gap_eV": 1.56, "magnetic_order": "none"}, "notes_on_the_results": {"notes": ["With 2% less and more volume (steps of 0.02 in ln V), and the shape and atoms relaxed, the pressure changes by +0.29 and −0.24 GPa, which is a bulk modulus of 13.4 GPa. Each 1% of volume changes a by 0.36%, b by 0.47% and c by 0.24%, and the angles too.", "The r²SCAN+rVV10 gap changes by −25 meV when squeezed and by +28 meV when stretched, so dE/d ln V is 1.32 eV and dE/dP is −98.1 meV per GPa.", "The least direct gap changes by −24 meV when squeezed and by +27 meV when stretched, so its dE/d ln V is 1.26 eV and its dE/dP is −94.0 meV per GPa.", "The remaining notes are on the crystal's structure and ground state.", "Its volume ends 8% smaller than in the measured structure from which it began. The calculation leaves out thermal and zero-point expansion.", "In our tests on crystals of molecules, so narrow a gap in r²SCAN+rVV10 was typically 25 to 40% narrower than HSE06's, which may itself be too narrow."]}, "run_times": {"this_property": ["r²SCAN+rVV10 relaxation in a fixed cell, 11 runs (60 atoms, 75 k-points): from 29 s (1 step) to 3.0 min (11 steps) on 16 vCPUs, summing to 17 min.", "r²SCAN+rVV10 single point with band energies, 3 runs (60 atoms, 18 k-points, bands at 55 k-points): 21 to 33 s each on 16 vCPUs (Intel Xeon), summing to 76 s.", "Together these used 5.0 vCPU-hours."]}}